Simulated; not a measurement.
{"formula": "C9H8MnO6", "space_group": "P2_1", "property": "electric field gradients and quadrupole couplings", "method": {"name": "r²SCAN+rVV10", "program": "dft", "known_error": "In our tests on 74 crystals, none a known magnet or with a U, 83 quadrupole couplings lay typically 10% from the measured ones, but small ones can be far off, and in four salts with nearly degenerate d orbitals Fe's Mössbauer splittings were mostly 1.6 to 3 times too large."}, "notes": ["The gradients are for atoms at rest. Vzz is the tensor's principal value of largest size. A coupling is the size of eQVzz/h, for the isotope's tabulated quadrupole moment Q (Stone, IAEA, INDC(NDS)-0833, 2021). A site's number counts its element's sites in the structure's order.", "The gradients are those of the magnetic state, whose order, uneven filling of the orbitals or slight distortion can give a site a gradient or an asymmetry that the structure's symmetry forbids. Where it makes a site's atoms differ, the largest is given. An NQR line leaves out the hyperfine field of that order, which would split it.", "Our tests had no ²H. Where water or a CH₃, NH₃ or NH₄ group turns, a measured coupling is an average, and can be far smaller.", "The remaining notes are on the crystal's structure and ground state.", "Without a U, the gap in r²SCAN+rVV10 of a compound with moments on an open d shell can be several times too narrow.", "r²SCAN+rVV10 can choose the wrong magnetic order, or give one to a crystal that really has none."], "caution": "Some of these results are doubtful; see the notes after them.", "values": {"sites": {"Mn": {"Vzz_1e21_V_per_m2": 2.04, "asymmetry": 0.56, "Vzz_axis": "at 84° to its shortest bond (to O)", "isotope": "55Mn", "quadrupole_coupling_size_MHz": 16.3, "highest_NQR_line_MHz": 4.62}, "H1": {"Vzz_1e21_V_per_m2": 3.51, "asymmetry": 0.12, "isotope": "2H", "quadrupole_coupling_size_MHz": 0.243, "highest_NQR_line_MHz": 0.19}, "H2": {"Vzz_1e21_V_per_m2": 2.9, "asymmetry": 0.1, "isotope": "2H", "quadrupole_coupling_size_MHz": 0.201, "highest_NQR_line_MHz": 0.155}, "H3": {"Vzz_1e21_V_per_m2": 3.28, "asymmetry": 0.14, "isotope": "2H", "quadrupole_coupling_size_MHz": 0.227, "highest_NQR_line_MHz": 0.178}, "H4": {"Vzz_1e21_V_per_m2": 2.56, "asymmetry": 0.08, "isotope": "2H", "quadrupole_coupling_size_MHz": 0.177, "highest_NQR_line_MHz": 0.136}, "H5": {"Vzz_1e21_V_per_m2": 2.8, "asymmetry": 0.04, "isotope": "2H", "quadrupole_coupling_size_MHz": 0.194, "highest_NQR_line_MHz": 0.147}, "H6": {"Vzz_1e21_V_per_m2": 2.63, "asymmetry": 0.08, "isotope": "2H", "quadrupole_coupling_size_MHz": 0.182, "highest_NQR_line_MHz": 0.14}, "H7": {"Vzz_1e21_V_per_m2": 2.86, "asymmetry": 0.04, "isotope": "2H", "quadrupole_coupling_size_MHz": 0.198, "highest_NQR_line_MHz": 0.15}, "H8": {"Vzz_1e21_V_per_m2": 2.85, "asymmetry": 0.06, "isotope": "2H", "quadrupole_coupling_size_MHz": 0.197, "highest_NQR_line_MHz": 0.151}, "C1": {"Vzz_1e21_V_per_m2": 2.2, "asymmetry": 0.39}, "C2": {"Vzz_1e21_V_per_m2": -3.61, "asymmetry": 0.33}, "C3": {"Vzz_1e21_V_per_m2": 3.65, "asymmetry": 0.1}, "C4": {"Vzz_1e21_V_per_m2": 1.4, "asymmetry": 0.78}, "C5": {"Vzz_1e21_V_per_m2": 3.56, "asymmetry": 0.39}, "C6": {"Vzz_1e21_V_per_m2": 4.66, "asymmetry": 0.12}, "C7": {"Vzz_1e21_V_per_m2": 2.74, "asymmetry": 0.08}, "C8": {"Vzz_1e21_V_per_m2": 3.32, "asymmetry": 0.25}, "C9": {"Vzz_1e21_V_per_m2": 3.84, "asymmetry": 0.36}, "O1": {"Vzz_1e21_V_per_m2": -13.1, "asymmetry": 0.75, "isotope": "17O", "quadrupole_coupling_size_MHz": 8.11, "highest_NQR_line_MHz": 2.23}, "O2": {"Vzz_1e21_V_per_m2": -13.0, "asymmetry": 0.74, "isotope": "17O", "quadrupole_coupling_size_MHz": 8.03, "highest_NQR_line_MHz": 2.22}, "O3": {"Vzz_1e21_V_per_m2": 17.1, "asymmetry": 0.84, "isotope": "17O", "quadrupole_coupling_size_MHz": 10.6, "highest_NQR_line_MHz": 2.87}, "O4": {"Vzz_1e21_V_per_m2": -12.5, "asymmetry": 0.66, "isotope": "17O", "quadrupole_coupling_size_MHz": 7.72, "highest_NQR_line_MHz": 2.16}, "O5": {"Vzz_1e21_V_per_m2": -14.7, "asymmetry": 0.41, "isotope": "17O", "quadrupole_coupling_size_MHz": 9.1, "highest_NQR_line_MHz": 2.65}, "O6": {"Vzz_1e21_V_per_m2": -10.9, "asymmetry": 0.83, "isotope": "17O", "quadrupole_coupling_size_MHz": 6.73, "highest_NQR_line_MHz": 1.83}}}, "structure": {"cell": {"a": 5.068, "b": 9.323, "c": 9.577, "beta": 87.67}, "sites": [["Mn", "2a", 0.2191, 0.0066, 0.4474], ["H", "2a", 0.0286, 0.7923, 0.6107], ["H", "2a", 0.1215, 0.6836, 0.033], ["H", "2a", 0.2197, 0.3625, 0.4519], ["H", "2a", 0.1715, 0.6187, 0.2742], ["H", "2a", 0.1629, 0.2213, 0.1626], ["H", "2a", 0.4061, 0.7127, 0.1648], ["H", "2a", 0.4367, 0.0571, 0.0643], ["H", "2a", 0.4879, 0.9081, 0.8493], ["C", "2a", 0.0219, 0.2692, 0.9603], ["C", "2a", 0.0423, 0.3576, 0.8428], ["C", "2a", 0.1856, 0.2894, 0.0713], ["C", "2a", 0.239, 0.4644, 0.8343], ["C", "2a", 0.2863, 0.5657, 0.7151], ["C", "2a", 0.289, 0.7169, 0.2632], ["C", "2a", 0.3819, 0.3935, 0.0647], ["C", "2a", 0.4089, 0.4771, 0.9455], ["C", "2a", 0.4852, 0.7247, 0.3778], ["O", "2a", 0.046, 0.385, 0.4151], ["O", "2a", 0.095, 0.6051, 0.6415], ["O", "2a", 0.1204, 0.8403, 0.2668], ["O", "2a", 0.3633, 0.1188, 0.6165], ["O", "2a", 0.5167, 0.6127, 0.6943], ["O", "2a", 0.5077, 0.3344, 0.5453]], "relaxed_in": "r²SCAN+rVV10", "starting_structure": "a measured one from the Crystallography Open Database"}, "ground_state": {"method": "r²SCAN+rVV10", "program": "dft", "energy_above_hull_meV_per_atom": 181, "magnetic_order": "antiferromagnetic"}, "notes_on_the_results": {"notes": ["By Löwdin's projections, Mn's d orbitals hold 5.22 electrons, and dxy + dx²−y² − (dxz + dyz)/2 − dz² is −0.01, with z along the axis of Vzz. These counts move charge from anions to cations, so they compare only between sites with like neighbours, and to about 0.03 electron. A positive imbalance makes Vzz more positive, but uneven p orbitals, which aren't counted, often outweigh it.", "Where the asymmetry is near 1, Vzz's sign and axis say little.", "The remaining notes are on the crystal's structure and ground state.", "Its volume ends 8% smaller than in the measured structure from which it began. The calculation leaves out thermal and zero-point expansion."]}, "run_times": {"this_property": ["r²SCAN+rVV10 single point with electric field gradients (96 atoms, 40 k-points, spin-polarised): 2.0 min on 16 vCPUs (AMD EPYC).", "r²SCAN+rVV10 single point (96 atoms, 40 k-points, spin-polarised): 2.3 min on 16 vCPUs (AMD EPYC).", "Together these used 70 vCPU-minutes."]}}